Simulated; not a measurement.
{"conductor": "ZrN (rock salt)", "boundary": "Σ9 (111)/(-1-15)[1-10] asymmetric tilt boundary", "disorientation_deg": 38.9, "series": ["The resistance of grain boundaries in ZrN (rock salt): the misorientation of the (114) twin, on other planes through [1-10]", "The resistance of the Σ9 (111)/(-1-15)[1-10] asymmetric tilt boundary in cubic conductors"], "method": "Landauer transmission at zero bias between two semi-infinite perfect crystals, from plane-wave PAW DFT in our DFT code, in r²SCAN, PBEsol and LAK (the meta-GGA of Lebeda, Aschebrock and Kümmel), all on one structure. The junction's potential comes from a slab of 113 atoms, with about 15 Å or more of each crystal, k-points that span 57 Å or more, Fermi–Dirac occupations at 300 K and no search for lower electronic states. Each crystal's potential comes from a bulk run of its own. The plane waves fade out smoothly around 510 eV in r²SCAN, 480 eV in PBEsol and 570 eV in LAK. The conductance per area, G, is averaged over the electrons' energies at 300 K, with the atoms at rest, and is summed over 343 inequivalent k-points in r²SCAN, which the program refined. With G₁ and G₂ the perfect crystals' ballistic conductances, the specific resistance is 1/G − (1/G₁ + 1/G₂)/2, a formula that takes the arriving electrons' directions to be randomised. 1 fΩ m² is 10⁻¹⁵ Ω m². In r²SCAN, PBEsol and LAK we left out the program's second self-consistent run, at 300 K and on refined k-points.", "structure_found_by": "The clean boundary is flat, ordered and at 0 K. 455 trials on interatomic potentials, ranked by the learned potential PET-MAD, proposed its forms, at the crystal's own composition. r²SCAN relaxed the best in a periodic bicrystal, whose boundaries are about 15 Å apart, and this is the lowest that ended soundly, or the simplest that ties with it. It was then set between two perfect crystals at r²SCAN's lattice, which were held at the offset of that bicrystal's grains, and r²SCAN relaxed the 21 Å between them again, in a slab with about 7 Å or more of each.", "tests": "On 15 ordered grain boundaries in 11 conductors, 25 Å of each crystal in the slab changed the resistance by at most 0.5%. Relaxing a region about 10 Å thicker around each of those boundaries changed its resistance by at most 2%. As a second code, SIESTA with TBtrans repeated 200 of our smaller ordered boundaries in PBEsol, on the same structures and by the same formula. Of those, 95 had a guest, and 183 were drawn at random. It gave no result on 2 more. Our DFT code's whole resistance differed from SIESTA's by a median 1.3%, and by at most 20%.", "lab_check": "We found no usable measurement of the resistance of a boundary or fault in such a compound. On elemental metals' clean boundaries this method missed its lab check, as in earlier studies, since real polycrystals resisted up to several times as much.", "doubts": ["Some of these results are doubtful; see the notes after them."], "results": {"r²SCAN": {"specific_resistance_fOhm_m2": 1.71, "conductance_per_fOhm_m2": 0.3845, "perfect_crystal's_ballistic_conductance_per_fOhm_m2": {"lower grain": 1.17, "upper grain": 1.09}, "percent_of_channels_reflected": {"lower grain": 67.1, "upper grain": 64.6}, "percent_that_must_reflect_for_want_of_a_channel_at_the_same_wavevector_of_this_cell": {"lower grain": 16.0, "upper grain": 10.0}, "program's_estimate_of_the_k_sum's_error_in_the_conductance_percent": 0.7}, "PBEsol": {"specific_resistance_fOhm_m2": 1.72, "conductance_per_fOhm_m2": 0.3839, "perfect_crystal's_ballistic_conductance_per_fOhm_m2": {"lower grain": 1.17, "upper grain": 1.08}, "percent_of_channels_reflected": {"lower grain": 67.2, "upper grain": 64.6}, "percent_that_must_reflect_for_want_of_a_channel_at_the_same_wavevector_of_this_cell": {"lower grain": 17.0, "upper grain": 10.0}, "program's_estimate_of_the_k_sum's_error_in_the_conductance_percent": 0.7}, "LAK": {"specific_resistance_fOhm_m2": 1.69, "conductance_per_fOhm_m2": 0.3869, "perfect_crystal's_ballistic_conductance_per_fOhm_m2": {"lower grain": 1.16, "upper grain": 1.09}, "percent_of_channels_reflected": {"lower grain": 66.8, "upper grain": 64.3}, "percent_that_must_reflect_for_want_of_a_channel_at_the_same_wavevector_of_this_cell": {"lower grain": 17.0, "upper grain": 10.0}, "program's_estimate_of_the_k_sum's_error_in_the_conductance_percent": 0.7}}, "range_across_methods_as_percent_of_their_mean": 1.3, "resistivity_that_one_such_boundary_across_a_line_every_10_nm_would_add_uOhm_cm": {"r²SCAN": 17.1, "PBEsol": 17.2, "LAK": 16.9}, "copper_calculated_likewise": {"boundary": "Σ5 (210)[001] symmetric tilt boundary", "specific_resistance_fOhm_m2": {"r²SCAN": 0.142, "PBEsol": 0.14, "LAK": 0.146}, "this_boundary's_over_that": {"r²SCAN": 12, "PBEsol": 12, "LAK": 12}}, "the_boundary": {"about": "In r²SCAN, for the clean boundary in the periodic bicrystal. A bond joins unlike atoms within 2.87 Å. An atom is disturbed if its neighbours lie, as a root mean square, over a tenth of the shortest bond from their places in either grain.", "lattice_constants_A": [4.586, 4.586, 4.586], "energy_J_m2": 2.184, "excess_volume_A3_per_A2": 0.83, "repeat's_area_A2": 27.3, "the_boundary's_plane_is": "no mirror or glide plane", "disturbed_atoms_per_nm2": 47.6, "net_bonds_missing_per_nm2": 22.0, "shortest_distances_A": {"bicrystal": {"N–N": 2.97, "N–Zr": 2.1, "Zr–Zr": 3.12}, "bulk": {"N–N": 3.24, "N–Zr": 2.29, "Zr–Zr": 3.24}}}, "its_electrons": {"method": "r²SCAN", "percent_reflected_at_0.15_eV_below_the_Fermi_level_at_it_and_0.15_eV_above": [67, 66, 64], "least_and_most_Bader_charge_e": {"between_the_crystals": {"N": [-2.02, -1.74], "Zr": [1.47, 2.13]}, "in_the_lower_crystal": {"Zr": 1.98, "N": -1.98}}}, "structure": {"repeat_in_the_plane_A": [[3.2427, 0.0, 0.0], [1.6214, 8.4248, 0.0]], "lower_crystal": {"fills_the_heights_below_A": 4.087, "vectors_A": [[1.6214, -2.8083, 0.0], [3.2427, 0.0, 0.0], [1.6214, -0.9361, 2.6477]], "atoms_A": [["Zr", 2.432, 4.212, 3.425], ["N", 2.432, 4.212, 7.396]]}, "atoms_between_A": [["N", 4.053, 5.155, 4.728], ["N", 2.432, 2.332, 4.733], ["N", 2.432, 7.959, 4.729], ["Zr", 0.811, 3.282, 6.039], ["Zr", 2.432, 0.461, 6.063], ["Zr", 2.432, 6.088, 6.057], ["N", 0.811, 1.402, 7.379], ["N", 2.432, 4.205, 7.391], ["N", 4.053, 7.027, 7.403], ["Zr", 2.432, 2.311, 8.682], ["Zr", 4.053, 5.164, 8.687], ["Zr", 2.432, 7.956, 8.723], ["N", 0.811, 3.276, 9.969], ["N", 2.432, 6.102, 10.05], ["N", 2.432, 0.454, 10.071], ["Zr", 2.432, 4.217, 11.322], ["Zr", 0.811, 1.463, 11.387], ["Zr", 4.053, 7.003, 11.487], ["N", 4.053, 5.064, 12.433], ["N", 2.432, 2.416, 12.685], ["N", 2.432, 7.994, 12.726], ["Zr", 0.811, 3.56, 13.944], ["Zr", 2.432, 0.539, 13.956], ["N", 4.053, 5.061, 15.413], ["Zr", 2.432, 6.475, 15.728], ["N", 4.053, 8.096, 16.072], ["Zr", 0.811, 1.259, 16.647], ["N", 2.432, 2.775, 17.153], ["Zr", 4.053, 4.268, 17.45], ["N", 2.432, 5.897, 17.852], ["Zr", 4.053, 7.474, 18.301], ["N", 0.811, 0.582, 18.811], ["Zr", 2.432, 2.13, 19.299], ["N", 0.811, 3.703, 19.697], ["Zr", 2.432, 5.268, 20.129], ["N", 4.053, 6.82, 20.548], ["Zr", 2.432, 8.359, 21.022], ["N", 2.432, 1.505, 21.483], ["Zr", 0.811, 3.076, 21.918], ["N", 2.432, 4.642, 22.319], ["Zr", 4.053, 6.191, 22.791], ["N", 2.432, 7.756, 23.22], ["Zr", 2.432, 0.886, 23.664], ["N", 0.811, 2.446, 24.128], ["Zr", 2.432, 4.021, 24.534], ["N", 4.053, 5.568, 25.005]], "upper_crystal": {"fills_the_heights_above_A": 25.211, "vectors_A": [[3.2427, 0.0, 0.0], [1.6214, 8.4248, 0.0], [0.0, 3.1203, 0.8826]], "atoms_A": [["Zr", 4.053, 3.075, 21.901], ["N", 4.053, -0.669, 23.225]]}}, "notes_on_the_results": {"doubts": ["In the transmission's longer slab r²SCAN leaves a force of 0.25 eV/Å on a relaxed atom."]}, "run_times": ["r²SCAN relaxation between two leads, in our DFT code (77 atoms): 152 s on 32 vCPUs (AMD EPYC 9755).", "r²SCAN transmission in our DFT code (113 atoms): 877 s on 32 vCPUs (AMD EPYC 9755).", "PBEsol transmission in our DFT code (113 atoms): 927 s on 32 vCPUs (AMD EPYC 9755).", "LAK transmission in our DFT code (113 atoms): 961 s on 32 vCPUs (AMD EPYC 9755)."]}